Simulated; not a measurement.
{"formula": "Mn3IBr7", "space_group": "Cm", "property": "plasma frequency and Fermi velocity", "method": {"name": "r²SCAN+U+rVV10 (U = 1.7 eV on Mn)", "program": "The DFT code and BoltzTraP2 26.3.1", "known_error": "In our tests on 28 metals, its plasma frequencies missed the measured ones by 13% in the median and were mostly too high, most of all in the magnets Fe and FeSn, at 1.7 and 2.6 times the measured."}, "notes": ["BoltzTraP2 interpolated the bands from 511 irreducible k-points. The sums over the Fermi surface are at 300 K, without spin–orbit coupling. The plasma frequency is Drude's, unscreened. All electrons are taken to have one mean free path λ, which isn't calculated. Correlations that make electrons heavier are left out.", "These figures depend on the U, and this method can leave a real Mott insulator metallic.", "These are the figures of the magnetic order that is given, and can change much with that order.", "The remaining notes are on the crystal's structure and ground state.", "r²SCAN+U+rVV10 can choose the wrong magnetic order, or give one to a crystal that really has none."], "caution": "The crystal's structure or ground state is in some doubt; see the notes after the results.", "structure": {"cell": {"a": 13.307, "b": 7.519, "c": 8.713, "beta": 134.19}, "sites": [["Mn", "2a", 0, 0, 0], ["Mn", "4b", 0.2489, 0.2473, 0.0051], ["I", "2a", 0.6897, 0, 0.7015], ["Br", "2a", 0.2169, 0, 0.7713], ["Br", "2a", 0.2874, 0, 0.2625], ["Br", "2a", 0.7808, 0, 0.2328], ["Br", "4b", -0.0243, 0.2372, 0.7748], ["Br", "4b", 0.5206, 0.2648, 0.2242]], "relaxed_in": "r²SCAN+U+rVV10 (U = 1.7 eV on Mn)", "starting_structure": "a calculated one from the Alexandria database"}, "values": {"plasma_frequency_eV": 0.91, "rms_fermi_velocity_1e5_m_per_s": 1.31, "resistivity_times_mean_free_path_1e-16_ohm_m2": 84.8, "lowest_plasma_frequency_eV": 0.53, "highest_plasma_frequency_eV": 1.17, "resistivity_times_mean_free_path_along_best_axis_1e-16_ohm_m2": 58.3, "resistivity_times_mean_free_path_along_worst_axis_1e-16_ohm_m2": 192, "spin_polarisation_of_current_percent": 100}, "ground_state": {"method": "r²SCAN+U+rVV10", "program": "dft", "energy_above_hull_meV_per_atom": 130, "magnetic_order": "ferromagnetic"}, "notes_on_the_results": {"notes": ["The plasma frequency is 1.17 eV along b, 0.91 at 2° from a and 0.53 at 2° from the normal to the ab plane, with a root mean square of 0.91.", "The resistivity times λ is 58.3 × 10⁻¹⁶ Ω m² along b, 77.0 at 3° from a and 192 at 3° from the normal to the ab plane, with a harmonic mean of 84.8.", "The mean plasma frequency is 0.91 eV for the majority spin and 0.00 eV for the minority spin, which add in squares. In these sums the two spins have 0.53 and 0.00 states per eV and atom. With one relaxation time, the current's spin polarisation is 100%, in favour of the majority spin.", "The remaining notes are on the crystal's structure and ground state.", "The crystal comes out as a metal with its U, which suits insulators: a U favours moments, and an order of charges or orbitals that would open a gap can be missed."]}, "run_times": {"this_property": ["r²SCAN+U+rVV10 single point with band energies, 5 runs (11 atoms, 360 k-points, spin-polarised): from 28 s (bands at 76 k-points) to 2.7 min (bands at 186 k-points) on 16 vCPUs, summing to 6.6 min.", "BoltzTraP2, band interpolation and Boltzmann transport, 3 runs (11 atoms, 8 bands): from 3 s (76 irreducible k-points) to 4 s (511 irreducible k-points) on 4 vCPUs (AMD EPYC), summing to 11 s.", "Together these used 1.8 vCPU-hours."]}}